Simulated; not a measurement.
{"formula": "CaIrO3", "space_group": "Cmcm", "property": "relaxed structure and ground state", "method": {"name": "BLYP", "program": "dft", "in_general": "The crystal is relaxed with density functional theory in a plane-wave PAW code, using BLYP, a GGA functional, with spin. DFT starts from a learned potential's guess (PET-MAD or PET-OMat) where that lies near the starting structure, and from the starting structure too where the guess goes far. A few collinear magnetic orders are tried wherever a moment survives, and the relaxation keeps the starting symmetry unless such an order lowers it. All this is at 0 K, for perfectly ordered crystals, without zero-point energy, spin–orbit coupling, a Hubbard U or long-range dispersion forces.", "caveats": ["The ground state's runs didn't search the filling of the open d or f shell, so a state of lower energy, perhaps with a gap, may have been missed."]}, "values": {"volume_Å3_per_atom": 12.03, "density_g_per_cm3": 7.74, "formation_energy_eV_per_atom": -1.81, "band_gap_eV": 0.0, "magnetic_order": "antiferromagnetic", "net_spin_moment_μB_per_formula_unit": 0.0, "largest_atomic_spin_moment_μB": 0.36}, "structure": {"cell": {"a": 3.238, "b": 10.022, "c": 7.414}, "sites": [["Ca", "4c", 0, 0.2505, 0.25], ["Ir", "4a", 0, 0, 0], ["O", "4c", 0, 0.9211, 0.25], ["O", "8f", 0, 0.375, 0.5501]], "relaxed_in": "BLYP", "starting_structure": "a measured one from the Crystallography Open Database", "before_relaxation": {"space_group": "Cmcm", "cell": {"a": 3.136, "b": 9.884, "c": 7.299}, "sites": [["Ca", "4c", 0, 0.2504, 0.25], ["Ir", "4a", 0, 0, 0], ["O", "4c", 0, 0.925, 0.25], ["O", "8f", 0, 0.3728, 0.5504]]}}, "measured": ["Measured at 293 K: a = 3.136 Å, b = 9.884 Å and c = 7.299 Å (Martin et al., American Mineralogist, 2007; COD 9010357). The relaxed volume is 6.3% larger. In the measured cell, the relaxed fractional coordinates put every atom within 0.04 Å of its measured place."], "notes_on_the_results": {"notes": ["Relaxed CaIrO₃: space group Cmcm, 10 atoms in the primitive cell, 12.03 Å³ per atom, 7.74 g/cm³", "Neighbours: Ca has 8 O (2 at 2.35, 4 at 2.53 and 2 at 2.55 Å) [1 more O at 3.30 Å]. Ir has 6 O (2 at 2.02 and 4 at 2.08 Å) [IrO₆ octahedron, angles 78 to 102°]. O1 has 2 Ir at 2.02 Å (134° apart) and 2 Ca at 2.35 Å. O2 has 2 Ir at 2.08 Å (102° apart) and 3 Ca (2 at 2.53 and 1 at 2.55 Å). The shortest Ca–Ir distance is 3.12 Å, Ca–Ca 3.24 Å and Ir–Ir 3.24 Å.", "Formation energy: −1.810 eV per atom, from fcc Ca (space group Fm-3m), fcc Ir (space group Fm-3m) and O₂ molecules.", "Magnetism: antiferromagnetic, with no net moment. Spins are parallel out to 3.24 Å, and opposed in half of the Ir–Ir pairs at 3.71 Å and in half at 4.92 Å. The spins form (001) layers 3.7 Å apart, two up and two down. The moments within atomic spheres, whose radii are about 0.4 of each atom's shortest bond and so grow with it, are Ir ±0.36; O1 ±0.12 and 0.00; O2 ±0.08 μB.", "This is the lowest state found from 11 collinear starts. On the structure relaxed from parallel spins, rougher runs with fewer k-points give the states these energies in meV per Ir, by the share of Ir–Ir pairs that are opposed: none at 3.24 Å, half at 3.71 Å and all at 5.26 Å, −5.1; this order (none at 3.24 Å, half at 3.71 Å and none at 5.26 Å), −2.6; parallel, 0; none at 3.24 Å, none at 3.71 Å and all at 5.26 Å, +0.4; all at 3.24 Å, half at 3.71 Å and half at 5.26 Å (0.2 μB on Ir), +15.0. With each relaxed and with the full k-points, this state lies 6.2 meV per Ir below parallel spins. The order that is lowest in the list ends 0.2 meV per Ir above this one. The list leaves out further states, from +4.2 up.", "Band gap (BLYP): none, so it is a metal. The density of states at the Fermi level, averaged over about 0.1 eV, is 0.38 per eV per atom."]}, "run_times": {"this_calculation": ["BLYP single point, 17 runs: from 5 s (10 atoms, 162 k-points, light settings) to 26 s (20 atoms, 96 k-points, spin-polarised, light settings) on 4 vCPUs (AMD EPYC), summing to 3.5 min.", "BLYP single point, 4 runs (spin-polarised): from 11 s (40 atoms, 48 k-points, light settings) to 27 s (20 atoms, 384 k-points) on 16 vCPUs (AMD EPYC), summing to 82 s.", "BLYP relaxation, 4 runs (spin-polarised): from 9 s (10 atoms, 400 k-points, 7 steps) to 53 s (20 atoms, 192 k-points, 5 steps) on 16 vCPUs, summing to 1.7 min.", "BLYP relaxation (10 atoms, 324 k-points, 8 steps): 13 s on 4 vCPUs (AMD EPYC).", "BLYP single point with band energies (20 atoms, 384 k-points, bands at 188 k-points, spin-polarised): 1.7 min on 16 vCPUs (Intel Xeon).", "Together these used 91 vCPU-minutes."]}}